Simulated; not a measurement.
{"formula": "Ni9RuGa2", "space_group": "P4/mmm", "property": "electric field gradients and quadrupole couplings", "method": {"name": "r²SCAN", "program": "dft", "known_error": "In our tests on 74 crystals, none a known magnet or with a U, 83 quadrupole couplings lay typically 10% from the measured ones, but small ones can be far off, and in four salts with nearly degenerate d orbitals Fe's Mössbauer splittings were mostly 1.6 to 3 times too large."}, "notes": ["The gradients are those of the magnetic state, whose order, uneven filling of the orbitals or slight distortion can give a site a gradient or an asymmetry that the structure's symmetry forbids.", "The remaining notes are on the crystal's structure and ground state.", "r²SCAN can give a metal moments that are too large, or that the real one lacks, and can choose the wrong order."], "caution": "Some of these results are doubtful; see the notes after them.", "structure": {"cell": {"a": 3.567, "c": 10.606}, "sites": [["Ni", "1a", 0, 0, 0], ["Ni", "2e", 0, 0.5, 0.5], ["Ni", "2g", 0, 0, 0.3342], ["Ni", "4i", 0, 0.5, 0.1683], ["Ru", "1c", 0.5, 0.5, 0], ["Ga", "2h", 0.5, 0.5, 0.3363]], "relaxed_in": "r²SCAN", "starting_structure": "a calculated one, made by putting other elements into a structure from the Materials Project or the Crystallography Open Database and relaxing it with the learned potential PET-OMat"}, "values": {"sites": null}, "ground_state": {"method": "r²SCAN", "program": "dft", "energy_above_hull_meV_per_atom": 31, "magnetic_order": "ferromagnetic"}, "notes_on_the_results": {"notes": ["The gradients are for atoms at rest. Vzz is the tensor's principal value of largest size, in 10²¹ V/m², and η its asymmetry. C_Q is the size of eQVzz/h, for ⁶⁹Ga, which has spin 3/2 and Q = +171 mb (Stone, IAEA, INDC(NDS)-0833, 2021). A site's number counts its element's sites in the structure's order. None is given as a value, since a gradient at Ga didn't settle.", "The gradient at Ga didn't settle, since its Vzz of about +0.10 changes by 0.05 on a coarser mesh of k-points.", "Vzz at other sites: Ni1 +0.76, Ni2 −2.07, Ni3 −1.23, Ni4 −0.21, Ru +1.55.", "At another element's site that isn't called unsure, a coarser mesh of k-points may change the gradient by up to a quarter, or by 0.04 × 10²¹ V/m² where it is small.", "The remaining notes are on the crystal's structure and ground state.", "The ground state leaves out spin–orbit coupling, which is strong on Ru, and can change or remove the moments, and with them the order and any gap."]}, "run_times": {"this_property": ["r²SCAN single point with electric field gradients, 2 runs (12 atoms, spin-polarised): 43 s (726 k-points) and 61 s (1,296 k-points) on 16 vCPUs (AMD EPYC)."]}}